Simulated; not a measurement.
{"formula": "AcOBr", "space_group": "P4/nmm", "property": "lattice thermal conductivity", "of": {"temperature_K": 600}, "method": {"name": "the phonons' Boltzmann equation with three-phonon, four-phonon and isotope scattering, and wave-like tunnelling between branches, on forces from r²SCAN", "program": "The DFT code, phono3py 4.13 and FourPhonon 1.3, with our own scripts for the force constants", "known_error": "In our test of r²SCAN near 300 K on 44 crystals that are bonded in three dimensions, it lay typically 13% above single crystals' measured values and 50% above polycrystals', and one in ten was off by a factor of 2."}, "notes": ["The conductivity is a mean over directions, for the perfect lattice as it is at 0 K, whether or not that survives to this temperature.", "The force constants were fitted to the forces in 108 randomly displaced supercells, with Born charges found by perturbation theory with r²SCAN.", "The strongest bonds set the cubic forces' share, which says little of a loosely held atom.", "The carriers' medians are weighted by the heat that each mode carries, and that of the free path needn't be the product of the other two. These medians follow whichever modes still carry the heat, so more scattering can raise them.", "The carriers' speed along a direction is only its part that way, and the figures that name no direction are of the mean.", "Branches are counted from the lowest at each wavevector.", "The phonons' mesh has 2,025 wavevectors, and a listed mode's share of the heat is that of all its equivalent wavevectors together. The modes nearest Γ also stand for the longer waves that the mesh misses, so their shares, and those of the lowest frequencies, depend on the mesh. The four-phonon rates are sampled at random, so the lifetime and share of a mode that is scattered mostly that way can be far off.", "Tunnelling between branches is in the conductivity, and is left out of the shares of the heat and of the medians.", "Ac is taken as one isotope, and the defects that radioactive decay leaves in a real crystal, which lower its conductivity, are left out.", "Wavevectors q are in the reciprocal axes of the conventional cell.", "The vibrations are calculated without spin–orbit coupling, which can shift them with such heavy atoms.", "The remaining notes are on the crystal's structure and ground state.", "The gap in r²SCAN is typically 20 to 30% too narrow, by our tests.", "With spin–orbit coupling a gap in r²SCAN is usually too narrow, so it needn't be nearer the real one than the gap without."], "caution": "Some of these results are doubtful; see the notes after them.", "structure": {"origin_choice": 2, "cell": {"a": 4.307, "c": 7.602}, "sites": [["Ac", "2c", 0.25, 0.25, 0.1642], ["O", "2a", 0.75, 0.25, 0], ["Br", "2c", 0.25, 0.25, 0.6363]], "relaxed_in": "r²SCAN", "starting_structure": "a measured one from the Crystallography Open Database"}, "values": {"conductivity_W_per_m_K": 2.3, "conductivity_by_axis_W_per_m_K": {"a": 3.1, "b": 3.1, "c": 0.75}, "isotopically_pure_conductivity_W_per_m_K": 2.3, "conductivity_in_100_nm_grains_W_per_m_K": 2.0, "conductivity_by_axis_within_one_100_nm_grain_W_per_m_K": {"a": 2.7, "b": 2.7, "c": 0.64}, "frequency_below_which_heat_is_carried_in_100_nm_grains_cm-1": {"50%": 65, "90%": 329}, "percent_of_heat_by_the_lowest_three_branches_in_100_nm_grains": 63, "lattice_thermal_diffusivity_mm2_per_s": 1.3, "isochoric_heat_capacity_MJ_per_m3_K": 1.72, "heat_carriers": {"median_free_path_nm": 8.2, "median_speed_km_per_s": 2.0, "median_lifetime_ps": 5.0, "percent_of_heat_capacity_that_carries_half_the_heat": 5.0}, "heat_carriers_along_the_best_direction": {"median_speed_km_per_s": 1.6, "median_lifetime_ps": 4.9, "percent_of_heat_capacity_that_carries_half_the_heat": 3.1}, "heat_carriers_along_the_worst_direction": {"median_speed_km_per_s": 0.95, "median_lifetime_ps": 6.1, "percent_of_heat_capacity_that_carries_half_the_heat": 1.1}, "frequency_below_which_heat_is_carried_cm-1": {"50%": 61, "90%": 323}, "percent_of_heat_by_frequency_cm-1": {"0 to 50": 39, "50 to 100": 37, "100 to 150": 6, "150 to 200": 0, "200 to 250": 0, "250 to 300": 2, "300 to 350": 10, "350 to 400": 2, "over 400": 3}, "percent_of_heat_by_branch": {"1": 19, "2": 25, "3": 23, "4": 1, "5": 3, "6": 2, "7 to 18": 26}, "modes_that_carry_the_most_heat": [{"branch": 3, "at": "q = (1/15, 0, 0)", "equivalent_wavevectors": 4, "frequency_cm-1": 20, "speed_km_per_s": 3.9, "lifetime_ps": 47, "percent_of_heat": 3.5}, {"branch": 2, "at": "q = (1/15, 1/15, 0)", "equivalent_wavevectors": 4, "frequency_cm-1": 17, "speed_km_per_s": 2.2, "lifetime_ps": 85, "percent_of_heat": 1.9}, {"branch": 3, "at": "q = (1/15, 0, 1/9)", "equivalent_wavevectors": 8, "frequency_cm-1": 25, "speed_km_per_s": 3.6, "lifetime_ps": 11, "percent_of_heat": 1.2}, {"branch": 3, "at": "q = (2/15, 1/15, 1/9)", "equivalent_wavevectors": 16, "frequency_cm-1": 47, "speed_km_per_s": 3.4, "lifetime_ps": 8.0, "percent_of_heat": 1.1}, {"branch": 3, "at": "q = (1/15, 1/15, 1/9)", "equivalent_wavevectors": 8, "frequency_cm-1": 33, "speed_km_per_s": 3.7, "lifetime_ps": 9.6, "percent_of_heat": 1.0}, {"branch": 2, "at": "q = (2/15, 1/15, 1/9)", "equivalent_wavevectors": 16, "frequency_cm-1": 29, "speed_km_per_s": 2.3, "lifetime_ps": 14, "percent_of_heat": 0.9}, {"branch": 3, "at": "q = (1/15, 1/15, 0)", "equivalent_wavevectors": 4, "frequency_cm-1": 30, "speed_km_per_s": 4.0, "lifetime_ps": 13, "percent_of_heat": 0.9}, {"branch": 3, "at": "q = (2/15, 1/15, 0)", "equivalent_wavevectors": 8, "frequency_cm-1": 45, "speed_km_per_s": 3.6, "lifetime_ps": 10, "percent_of_heat": 0.9}], "heat_capacity_weighted_anharmonic_linewidth_percent_of_frequency": 3.0, "cubic_forces_at_classical_thermal_displacements_percent_of_harmonic": 20, "four_phonon_percent_of_heat_carrying_phonons_scattering": 19, "tunnelling_percent_of_conductivity": 6}, "ground_state": {"method": "r²SCAN", "program": "dft", "energy_above_hull_meV_per_atom": 0, "magnetic_order": "none"}, "notes_on_the_results": {"notes": ["The conductivity would be 33% higher without four-phonon scattering, and 1% lower in the relaxation-time approximation.", "Our own correction for the longest sound waves, which phono3py's mesh samples poorly, gives 5% of the conductivity.", "The grains' walls are taken to scatter every phonon. The conductivity in grains includes 0.14 W/(m K) of tunnelling, which was calculated again with the walls' scattering added to the modes' widths. The values by axis within one grain include tunnelling.", "Tunnelling isn't calculated again for the mean values without four-phonon scattering and with one isotope of each element, but is held at 0.13 W/(m K).", "By the fitted force constants, the lowest optical mode at Γ is 85 cm⁻¹, moving the atoms mostly perpendicular to c, with 75% of its kinetic energy on Br and 25% on Ac; and the lowest mode of the waves that double the cell, at Z, is 32 cm⁻¹, moving the atoms mostly perpendicular to c, with 87% of its kinetic energy on Ac. Under 40 cm⁻¹ the fit can be off by tens of cm⁻¹, and can hide a weak instability. A mode can be low because its atoms are heavy, so these shares needn't show which atom is held most loosely.", "A separate calculation of its harmonic spectrum, by frozen waves, found no imaginary mode at its own wavevectors."]}, "run_times": {"this_property": ["Drawing of randomly displaced supercells: 1 s on 4 vCPUs (AMD EPYC).", "r²SCAN single point, 112 runs: from 13 s (18 atoms, 6 k-points) to 54 s (30 atoms, 2×2×2 k-mesh) on 4 vCPUs (AMD EPYC), summing to 55 min.", "r²SCAN DFPT permittivity and Born charges with their ground state (6 atoms, 64 k-points, 64-point k-mesh for the field's response in a reduced basis, 384-point k-mesh for the sum of the electric susceptibility): 98 s on 4 vCPUs (AMD EPYC).", "phono3py and FourPhonon, phonon Boltzmann transport with three-phonon scattering and randomly sampled four-phonon processes, after a fit of force constants to given forces (6 atoms, 2,025 three-phonon q-points): 3.4 min on 16 vCPUs (AMD EPYC).", "Together these used 4.7 vCPU-hours."]}}